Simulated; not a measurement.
{"formula": "CsNaZnH4", "space_group": "P2_1/m", "property": "spin–orbit splittings at the band edges", "method": {"name": "r²SCAN with spin–orbit coupling", "program": "dft", "known_error": "In our tests on 11 semiconductors with no atom heavier than tellurium, r²SCAN's split-off energies were typically 5% under the measured ones (in Carrier and Wei, arXiv:cond-mat/0403409), while its gaps are usually too narrow, and its spin splittings have had only one test against measurement (Sakano et al., arXiv:1205.3005)."}, "notes": ["The bands, and so the gap, were made self-consistent with spin–orbit coupling, with no atom moved.", "The crystal has an inversion, which with time reversal keeps every level twofold, so no band's spins are split.", "Coordinates of k are in the reciprocal axes of the conventional cell.", "The remaining notes are on the crystal's structure and ground state.", "The gap in r²SCAN is typically 20 to 30% too narrow, by our tests."], "values": {"r²SCAN_gap_without_the_coupling_eV": 4.37, "r²SCAN_gap_with_the_coupling_eV": 4.37, "valence_top_at": "near k = (0.15, 0.25, 0.02)", "conduction_bottom_at": "zone-boundary point k = (0, 0, 0.5)", "valence_spin_splitting_meV": 0, "valence_spin_splitting_coefficient_α_eV_Å": 0, "conduction_spin_splitting_meV": 0, "conduction_spin_splitting_coefficient_α_eV_Å": 0}, "structure": {"cell": {"a": 5.239, "b": 5.824, "c": 7.966, "beta": 101.54}, "sites": [["Cs", "2e", 0.2399, 0.25, 0.1093], ["Na", "2e", 0.8019, 0.25, 0.5114], ["Zn", "2e", 0.3413, 0.25, 0.6824], ["H", "2e", 0.3516, 0.25, 0.4796], ["H", "2e", 0.6319, 0.25, 0.8022], ["H", "4f", 0.1774, 0.0206, 0.7204]], "relaxed_in": "r²SCAN", "starting_structure": "a calculated one from the Alexandria database"}, "ground_state": {"method": "r²SCAN", "program": "dft", "energy_above_hull_meV_per_atom": 0, "magnetic_order": "none"}, "notes_on_the_results": {"notes": ["Without the coupling, neither edge is a threefold level that lies clear of the other bands, so no split-off energy is given."]}, "run_times": {"this_property": ["r²SCAN+SOC single point with band energies (14 atoms, 40 k-points, with a search for the band edges over many further k-points): 7 s on 16 vCPUs (AMD EPYC)."]}}